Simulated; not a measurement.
{"formula": "KIrBeH6", "space_group": "P312", "property": "Bader charges", "method": {"name": "r²SCAN, with Bader's analysis of the density", "program": "our DFT code", "known_error": "In our tests on over 100 crystals, our DFT code's and VASP's mean charges of an element differed by 0.01 e in the median, and by about 0.3 e at most, in perchlorates, where our DFT code's match a calculation with all the electrons."}, "notes": ["A Bader charge is not an oxidation state: in a salt it's usually smaller, and in an alloy it also counts how the atoms share the space.", "Our own script averages the atoms' charges, and gives any maximum of the density on a bond between two like atoms of a non-metal or metalloid to those atoms.", "The values leave out spin–orbit coupling.", "The remaining notes are on the crystal's structure and ground state.", "The gap in r²SCAN is typically 20 to 30% too narrow, by our tests.", "With spin–orbit coupling a gap in r²SCAN is usually too narrow, so it needn't be nearer the real one than the gap without."], "values": {"mean_charges_e": {"K": 0.84, "Ir": 0.06, "Be": 1.69, "H": -0.43}, "mean_basin_volumes_Å3": {"K": 21.9, "Ir": 20.9, "Be": 2.0, "H": 8.1}}, "structure": {"cell": {"a": 4.317, "c": 5.855}, "sites": [["K", "1a", 0, 0, 0], ["Ir", "1d", "1/3", "2/3", 0.5], ["Be", "1f", "2/3", "1/3", 0.5], ["H", "6l", 0.0144, 0.3562, 0.3383]], "relaxed_in": "r²SCAN", "starting_structure": "a calculated one from the Alexandria database"}, "ground_state": {"method": "r²SCAN", "program": "our DFT code", "energy_above_hull_meV_per_atom": 40, "magnetic_order": "none"}, "run_times": {"this_property": ["Our DFT code, r²SCAN single point with Bader charges (9 atoms, 375 k-points): 21 s on 4 vCPUs (Intel Xeon)."]}}